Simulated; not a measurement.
{"formula": "YbB6", "space_group": "Pm-3m", "property": "phonon-limited electrical resistivity", "method": {"name": "An attempt at harmonic phonons and their coupling to the electrons by linear response in r²SCAN, without spin–orbit coupling, and then at the Boltzmann equation, whose result our own script scales to the converged plasma energy", "program": "dft", "known_error": "In our tests it gave 0.35 to 1.6 times the measured resistivities of 37 compounds, and typically 0.85 times, but no crystal in those tests has f electrons among its bands. Those runs had passed the checks that this one failed."}, "notes": ["The DFT code relaxed the crystal again in r²SCAN, where its volume is the same. Linear response gave its harmonic phonons and their coupling to the electrons, on a mesh that stands for a supercell 12 Å wide. The electrons' smearing of 0.4 eV, with which the phonons were calculated, can hide a weak charge-density wave. For the sums over the Fermi surface, the phonons and their coupling were interpolated onto a much denser mesh.", "The remaining notes are on the crystal's structure and ground state.", "r²SCAN binds trivalent Yb too weakly, by about 0.6 eV for each Yb atom beyond its usual error, and divalent YbCl₂ by 0.4, in our tests against measurement. It also puts Yb's filled 4f levels too high, which narrows the gap of a compound of divalent Yb or closes it."], "caution": "Some of these results are doubtful; see the notes after them.", "structure": {"cell": {"a": 4.111}, "sites": [["Yb", "1a", 0, 0, 0], ["B", "6f", 0.2006, 0.5, 0.5]], "relaxed_in": "r²SCAN", "starting_structure": "a calculated one from the Materials Project"}, "values": {"resistivity_300K_microohm_cm": null}, "ground_state": {"method": "r²SCAN", "program": "dft", "energy_above_hull_meV_per_atom": 0, "magnetic_order": "none"}, "notes_on_the_results": {"notes": ["No value is given. Its Fermi surface has features that are too fine for the mesh. There were 3 runs, in which the phonons' mesh, the k-points and the Fermi surface's mesh stood for supercells of the following widths. At 12, 37 and 99 Å, the Fermi surface wasn't well resolved, and λ was 0.038. At 12, 37 and 132 Å, the Fermi surface wasn't well resolved, and λ was 0.040. At 12, 37 and 173 Å, the run lacked the memory.", "The run's numbers follow all the same. They may be far off.", "By the Boltzmann equation, phonons give a perfect crystal 17.3 μΩ cm at 300 K.", "Carriers, in r²SCAN: a plasma energy of 1.82 eV, 0.21 states per eV per atom at the Fermi level, and a root mean square speed of 0.24 × 10⁶ m/s. The density of states is averaged over much less than 0.1 eV, and a mean over that range differs from it.", "Scattering: λ = 0.04, and λ_tr = 0.07 with each collision counted by how much it turns the current. Half of λ_tr comes from phonons under 17.9 meV. The lifetime, by Drude's formula, is 85.4 fs.", "In μΩ cm, the resistivity is 1207 λ_tr over the square of the plasma energy in eV, times 0.81 for how fully 300 K excites the phonons, and times 0.80 for the rest: the current favours the states that scatter least, and the bands change within kT of the Fermi level. With only the temperature and the phonons' excitation changed, as in Ziman's formula, it rises by 0.429% per K at 300 K, and falls to 2.72 μΩ cm at 77 K, where that formula errs high. Half of the resistivity at 77 K comes from phonons under 6.5 meV.", "The mean free path, weighted by the current, is 23.0 nm. A square wire 8 nm wide along an edge of the cubic cell would have 60.2 μΩ cm, if its walls scatter every electron diffusely. Wires in other directions may differ: in our two tests on cubic metals, they gave up to 7% more in NiAl, and about twice as much in ReO₃.", "By Drude's formula, the resistivity is scaled from the plasma energy on the Fermi surface's mesh to the converged one. The mean free path isn't scaled, and its change with the mesh isn't given. With an eighth of the points on the mesh for the Fermi surface, the resistivity comes out 7% higher, and the wire's differs by 3%. The density of states on the mesh for the Fermi surface is 25% below the converged one, so λ is probably about as much too low. The figure that is given for the states at the Fermi level is the converged one, and not the mesh's. These numbers are from the run at 12, 37 and 132 Å. The phonons were calculated directly at none of the wavevectors that would double the primitive cell, so an instability there could be missed. The usual correction of the interpolated phonons, from a finer mesh of k-points, couldn't be had, so they are interpolated plainly, which can put λ a fifth or more off.", "r²SCAN treats the f electrons of Yb as ordinary band electrons, which is wrong where they are nearly localised. Their repulsion, which is left out, makes them heavier and scatters the carriers, so the real resistivity may be several times higher. Semilocal functionals put Yb's filled 4f levels too high, which makes metals of some of its compounds that are really insulators, and this may be one. Spin–orbit coupling is left out, which may matter with Yb.", "The remaining notes are on the crystal's structure and ground state.", "Spin–orbit coupling takes the ground state's density of states at the Fermi level from 0.25 to 0.50 per eV per atom."]}, "run_times": {"this_property": ["r²SCAN single point, 3 runs (7 atoms): from 5 s (128 k-points) to 6 s (1,372 k-points) on 4 vCPUs (AMD EPYC), summing to 17 s.", "r²SCAN relaxation (7 atoms, 256 k-points, 4 steps): 5 s on 4 vCPUs (AMD EPYC).", "r²SCAN DFPT electron–phonon coupling with its ground state, Boltzmann resistivity and Eliashberg equations (7 atoms, 9×9×9 k-mesh, 3×3×3 q-mesh, 24×24×24 fine k- and q-mesh): 90 min on 16 vCPUs (AMD EPYC).", "r²SCAN DFPT electron–phonon coupling with its ground state, Boltzmann resistivity and Eliashberg equations (7 atoms, 9×9×9 k-mesh, 3×3×3 q-mesh, 32×32×32 fine k- and q-mesh): 2.3 h on 60 vCPUs (Intel Xeon).", "r²SCAN DFPT electron–phonon coupling with its ground state, Boltzmann resistivity and Eliashberg equations, out of memory (7 atoms, 9×9×9 k-mesh, 3×3×3 q-mesh): 7.6 min on 60 vCPUs (Intel Xeon).", "Together these used 171 vCPU-hours."]}}